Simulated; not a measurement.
{"formula": "Tl2(SH)Br", "space_group": "P2_1/m", "property": "effective masses", "method": {"name": "r²SCAN+rVV10 without spin–orbit coupling or phonons, as the bare bands' conductivity masses, averaged over each edge's carriers at 300 K", "program": "The DFT code and BoltzTraP2 26.3.1", "known_error": "Without spin–orbit coupling, masses in compounds of Tl, Pb, Bi, Po or At can be far off, and in our tests on two lead chalcogenides were about four times the measured ones or more."}, "notes": ["A carrier's mass is the harmonic mean over directions.", "The distance to the next band is the least at one k-point, among the states within 0.1 eV of the edge.", "Spin–orbit coupling on its heavy atoms can change the masses markedly.", "Coordinates of k are in the reciprocal axes of the conventional cell.", "The remaining notes are on the crystal's structure and ground state.", "Without spin–orbit coupling, the gap in r²SCAN+rVV10 of a halide of Tl or Pb is typically about 10% too narrow.", "With spin–orbit coupling a gap in r²SCAN+rVV10 is usually too narrow, so it needn't be nearer the real one than the gap without."], "caution": "The crystal's structure or ground state is in some doubt; see the notes after the results.", "structure": {"cell": {"a": 6.442, "b": 4.6, "c": 9.246, "beta": 109.22}, "sites": [["Tl", "2e", 0.2664, 0.25, 0.4336], ["Tl", "2e", 0.2823, 0.25, 0.9949], ["H", "2e", 0.5671, 0.25, 0.7743], ["S", "2e", 0.7871, 0.25, 0.8055], ["Br", "2e", 0.76, 0.25, 0.3001]], "relaxed_in": "r²SCAN+rVV10", "starting_structure": "a calculated one, made by putting other elements into a structure from the Materials Project or the Crystallography Open Database and relaxing it with the learned potential PET-OMat"}, "values": {"electron_mass_mₑ": 0.32, "electron_masses_by_direction_mₑ": {"along b": 0.25, "at 9° from the normal to the ab plane": 0.3, "at 9° from a": 0.49}, "electron_density_of_states_mass_mₑ": 0.52, "effective_density_of_conduction_states_at_300_K_per_cm3": 9.4e+18, "conduction_bottom_at": "near k = (0.5, 0.41, 0)", "distance_to_the_next_conduction_band_eV": 0.26, "hole_mass_mₑ": 0.63, "hole_masses_by_direction_mₑ": {"along b": 0.35, "at 9° from the normal to the ab plane": 0.79, "at 9° from a": 1.6}, "hole_density_of_states_mass_mₑ": 1.2, "effective_density_of_valence_states_at_300_K_per_cm3": 3.4e+19, "valence_top_at": "near k = (0.3, 0, −0.1)", "distance_to_the_next_valence_band_eV": 0.13}, "ground_state": {"method": "r²SCAN+rVV10", "program": "dft", "energy_above_hull_meV_per_atom": 14, "magnetic_order": "none"}, "notes_on_the_results": {"notes": ["The remaining notes are on the crystal's structure and ground state.", "The crystal's relaxation moved far from the starting structure."]}, "run_times": {"this_property": ["r²SCAN+rVV10 single point with band energies, 5 runs (10 atoms, 36 k-points): from 4 s (bands at 72 k-points) to 14 s (bands at 320 k-points) on 16 vCPUs, summing to 48 s.", "r²SCAN+rVV10 single point with band energies (10 atoms, 36 k-points, bands at 2 k-points): 10 s on 4 vCPUs (Intel Xeon).", "BoltzTraP2, band interpolation and Boltzmann transport (10 atoms, 4 bands, 555 irreducible k-points): 7 s on 4 vCPUs (AMD EPYC).", "Together these used 14 vCPU-minutes."]}}